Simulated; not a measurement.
{"formula": "Na2MnPuS4", "space_group": "P2/m", "property": "magnetic ground state among collinear orders", "method": {"name": "r²SCAN", "program": "dft", "known_error": "On compounds of Ce, Yb and the actinides in our tests, it told rightly whether a magnet has a net moment or is an antiferromagnet in 29 of 41, and gave moments to 30 of 43 that have no magnetic order."}, "notes": ["The moments are spins alone, and a site's is that within a sphere whose radius is about 0.4 of its atom's shortest bond.", "A label such as S1 counts that element's sites, in the structure's order.", "The values with spin–orbit coupling rest on a further run, with no atom moved and the spins started along c. All the others leave it out. A small change in an actinide's spin doesn't show that the coupling matters little.", "A partly filled 5f shell has several states in r²SCAN, and a calculation can end in one that is up to 0.1 eV per atom above the lowest, with another gap and another ranking of the magnetic orders.", "The moments on plutonium are the spins alone, without the orbital moment, which opposes the spin and is usually as large or larger. The real moments on plutonium, and their order, may be quite different, or they may vanish. With five 5f electrons plutonium's real moment is about 1 μB at most, and with six it is zero, so a larger spin here doesn't mean a larger real moment.", "r²SCAN puts the filled 5f levels of plutonium too high and the empty ones too low, so the real gap may be much wider than r²SCAN's."], "caution": "Some of these results are doubtful; see the notes after them.", "values": {"magnetic_order": "antiferromagnetic", "kind_of_order_is_decided_in_this_method": true, "net_moment_μB_per_formula_unit": 0.0, "site_moments_μB": {"Mn": [4.35, -4.35], "Pu": [4.03, -4.03], "S1": [0.07, -0.07]}, "with_spin_orbit": {"sizes_of_spin_moments_μB": {"Mn": 4.36, "Pu": 3.81}}, "without_it_on_the_same_k_points": {"sizes_of_spin_moments_μB": {"Mn": 4.35, "Pu": 4.03}}, "list_of_orders": [{"order": "spins opposed in none of the Mn–Pu pairs at 3.85 Å, none of the Mn–Mn pairs at 6.64 Å and half at 6.95 Å", "energy_meV_per_magnetic_atom": -2.1}, {"order": "spins opposed in none of the Mn–Pu pairs at 3.85 Å, none of the Mn–Mn pairs at 6.64 Å and all at 6.95 Å", "energy_meV_per_magnetic_atom": -1.9}, {"order": "parallel spins", "energy_meV_per_magnetic_atom": 0}, {"order": "the ground state's order (spins opposed in half of the Mn–Pu pairs at 3.85 Å, none of the Mn–Mn pairs at 6.64 Å and none at 6.95 Å)", "energy_meV_per_magnetic_atom": 5.0}, {"order": "spins opposed in all of the Mn–Pu pairs at 3.85 Å, none of the Mn–Mn pairs at 6.64 Å and all at 6.95 Å", "energy_meV_per_magnetic_atom": 28}, {"order": "Mn opposed to Pu (spins opposed in all of the Mn–Pu pairs at 3.85 Å, none of the Mn–Mn pairs at 6.64 Å and none at 6.95 Å)", "energy_meV_per_magnetic_atom": 29}]}, "structure": {"cell": {"a": 6.56, "b": 3.933, "c": 6.963, "beta": 108.51}, "sites": [["Na", "1a", 0, 0, 0], ["Na", "1e", 0.5, 0.5, 0], ["Mn", "1f", 0, 0.5, 0.5], ["Pu", "1g", 0.5, 0, 0.5], ["S", "2m", 0.2348, 0, 0.7186], ["S", "2n", 0.2515, 0.5, 0.2742]], "relaxed_in": "r²SCAN", "starting_structure": "a calculated one from the Alexandria database"}, "ground_state": {"method": "r²SCAN", "program": "dft", "energy_above_hull_meV_per_atom": 28}, "notes_on_the_results": {"notes": ["By their coarse meshes of k-points, the list's energies can be several meV off.", "Spins are opposed in half of the Mn–Pu pairs at 3.82 Å and in all of the Mn–Mn pairs at 3.93 Å. The spins form (010) layers 2.0 Å apart, two up and two down.", "This is the lowest state found from 11 collinear starts. The list's distances and energies, per Mn or Pu atom, are from rougher runs with fewer k-points, on the structure relaxed from parallel spins. With the two compared states relaxed and with the full k-points, this state lies 2.8 meV per Mn or Pu atom below parallel spins. The order that is lowest in the list ends 3.0 meV per Mn or Pu atom above this one. The list leaves out further states, from +4.8 up. In the list, the states at 0, +28 and +29 are metals.", "In its magnetic order, a distortion shifts atoms by up to 0.03 Å, which is averaged out in the structure that is given. Before that averaging, Mn has 6 S (2 at 2.62, 2 at 2.63 and 2 at 2.68 Å)."]}}